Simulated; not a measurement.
{"formula": "Ag2SnF8", "space_group": "C2/m", "property": "refractive index and optical absorption", "method": {"name": "r²SCAN by independent particles, moved to HSE06's gap, without excitons, local fields, phonons or spin–orbit coupling", "program": "dft", "known_error": "We have no test on magnets, and in our tests on 54 other crystals with direct gaps over 1.2 eV, it missed the refractive index measured below the gap by 3% on average."}, "notes": ["The onsets share the error of HSE06's gap. We have no test on such magnets, and in our tests on 44 magnetic insulators of 3d metals HSE06 missed the measured gap by 0.7 eV on average.", "The remaining notes are on the crystal's structure and ground state.", "r²SCAN can choose the wrong magnetic order, or give one to a crystal that really has none."], "caution": "Some of these results are doubtful; see the notes after them.", "values": {"refractive_index_at_long_wavelengths": 1.71, "electronic_permittivity": 2.93, "refractive_index_at_589_nm": 1.82, "refractive_index_at_589_nm_by_polarisation": {"along b": 1.76, "at 33° from c": 1.76, "at 21° from a": 1.94}, "birefringence_at_long_wavelengths": 0.163, "birefringence_at_589_nm": 0.187, "abbe_number": null, "onset_of_direct_absorption_at_1_per_μm_eV": 2.71, "onset_above_band_gap_eV": 0.12, "onset_of_direct_absorption_at_10_per_μm_eV": 2.78, "direct_absorption_at_589_nm_per_μm": 0, "efficiency_of_an_ideal_solar_cell_0.5_μm_thick_by_direct_absorption_percent": 8.1}, "structure": {"cell": {"a": 9.144, "b": 7.233, "c": 4.759, "beta": 101.72}, "sites": [["Ag", "4i", 0.359, 0, 0.7135], ["Sn", "2a", 0, 0, 0], ["F", "4i", 0.1289, 0, 0.7099], ["F", "4i", 0.4163, 0, 0.2379], ["F", "8j", 0.1312, 0.1904, 0.2151]], "relaxed_in": "r²SCAN", "starting_structure": "a calculated one from the Alexandria database"}, "ground_state": {"method": "r²SCAN", "program": "dft", "energy_above_hull_meV_per_atom": 33, "magnetic_order": "antiferromagnetic"}, "notes_on_the_results": {"notes": ["Every transition is moved up by 1.76 eV, which makes the least direct gap 2.71 eV, as in HSE06. The band gap in HSE06 is 2.59 eV, and without phonons nothing is absorbed between the two.", "The transition across r²SCAN's least direct gap is forbidden or nearly so: its Kane energy 2|p|²/m is under 0.01 eV. No transition at that point up to 3.0 eV higher has a mean Kane energy of 1 eV. But absorption is strong just above that gap, so the transition across the least direct gap doesn't describe the edge.", "The polarisations' onsets lie close together: their spread, from where one reaches 1 per μm to where all do, is 0.04 eV.", "Up to 10 eV, the mean ε₂, smoothed, has 7 peaks, of which the lowest in energy and the most prominent are 1.9 at 2.9 eV, 2.0 at 3.3 eV, 2.1 at 5.2 eV and 2.2 at 5.6 eV.", "The mean index rises by 0.1804 from 656 to 486 nm, for an Abbe number of 4.6, which doesn't count, since the crystal absorbs at or near those wavelengths.", "Sunlight (AM1.5G) offers 5.1 mA/cm² above the band gap of 2.59 eV, of which a film 500 nm thick on a mirror, with no reflection at its front, absorbs 3.8 by direct transitions. With only the radiative loss of a perfect absorber with that gap, a film's efficiency would be 8.1%. That is as uncertain as the absorption near the edge.", "The shift exceeds the gap that it corrects, so the strength of the absorption near the edge is uncertain. Where that absorption is strong, the index is uncertain too, even at long wavelengths. In a magnet one shift for all transitions is crude, and those within an ion's own shell, which colour many such crystals, are missing.", "The remaining notes are on the crystal's structure and ground state.", "In rougher runs, whose k-points may differ, another magnetic order has nearly the lowest one's energy, and a gap in r²SCAN that is about 0.3 eV narrower.", "Without a U, the gap in r²SCAN of a compound with moments on an open d shell can be several times too narrow."]}, "run_times": {"this_property": ["HSE06 single point with band energies (22 atoms, 3×3×3 k-mesh, bands at 8 k-points, spin-polarised): 70 s on 16 vCPUs (AMD EPYC).", "r²SCAN single point with independent-particle optics, 2 runs (22 atoms, 128 k-points, spin-polarised): 30 s (1 k-point for the optics, 29 empty bands) and 9.5 min (67 empty bands) on 16 vCPUs (AMD EPYC).", "Together these used 3.0 vCPU-hours."]}}